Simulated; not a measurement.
{"fragment": "CH3NHCH2CH2N(CH3)CH3", "formula": "C5H14N2", "face": "CoSi₂(111)", "about": "Part of a network of reactions for the thermal atomic layer deposition of CoSi2 on itself. The slab was cut from the crystal at rev-vdW-DF2's lattice (a = 5.349 Å), and is 10.7 Å thick, with its lowest 50% of atoms held and Si outermost. In rev-vdW-DF2 it had the lowest surface energy of 18 endings of 9 low-index faces that aren't polar, each in its smallest cell, at chemical potentials midway between those of the film's equilibria with its two neighbouring solids. In rev-vdW-DF2's tests of this slab with Cl, CO and an adatom, a finer k-mesh than the energies' moved an energy of adsorption by up to 0.02 eV (1.6%), a wider cell (where the site was the same) by 0.01 eV (1.2%), and more held layers by 0.09 eV (7.5%), where the percentages are of those energies' mean size.", "method": "Plane-wave PAW DFT. rev-vdW-DF2 made the structures and vibrations, from starts that learned potentials proposed, and r²SCAN+rVV10, optB88-vdW and RPBE are single points on those structures. optB88-vdW is close kin to rev-vdW-DF2, so their agreement shows little, and RPBE has no dispersion, so it binds large fragments too weakly. A star marks what is adsorbed. Each fragment is alone in its cell on a clean face, where a film that grows is crowded and rough. Energies are electronic, with no zero-point energy unless they say so. The slab is Co36Si72, with its lowest 54 atoms held, in a cell of 1.12 nm² by 27.5 Å, with a dipole correction. Its k-mesh is 2×2 shifted for structures and 3×3 shifted for energies, which are extrapolated from a Gaussian smearing of 0.2 eV. Each energy had a search for lower electronic states. rev-vdW-DF2's also tested for a magnet, and the other methods have spin only where it found one. Free molecules and solids were relaxed in rev-vdW-DF2 too, in cells and meshes of their own, and each method has one cutoff for them and the slab. Atoms count as bonded within 1.22 times the sum of their covalent radii plus 0.1 Å, and hollows of different stacking aren't told apart. Wavenumbers are with the slab held still, so by the reduced mass the stretch of a bond to one of its atoms is too low, by up to about half where that atom is much the lighter.", "search": "The learned potential PET-MAD relaxed 112 starts, which were made by docking it at random sites. It then tried 96 changes to the lowest. Another learned potential relaxed 144 more starts. DFT relaxed 3 of the proposed structures.", "known_errors": ["Against 9 binding energies of H, O and small molecules on Ru, Rh and Ir, derived from measurements, the mean absolute error was 0.33 eV (29% of the mean size) in rev-vdW-DF2, 0.49 (43%) in r²SCAN+rVV10, 0.33 (29%) in optB88-vdW and 0.29 (25%) in RPBE. In rev-vdW-DF2, all of them were too strong. RPBE's error is mostly that of NH₃ and two alkanes, which it binds too weakly or not at all. In rev-vdW-DF2, 7 differences between them of over 0.2 eV (0.61 on average) were 25% off, and 100% had the right sign. So rev-vdW-DF2 missed our pass mark (0.2 eV and 25%, with differences under 50% off and 85% right in sign). Trends between faces are barely tested. No measured case had a halogen, a precursor or a large ligand, or was on Mo or a compound.", "A random 75 early fragments were searched again, about three times as hard and from another seed. In rev-vdW-DF2 that found a state over 0.1 eV lower (3% of a mean formation energy) in 6 of them, by at most 0.8 eV. The larger ones among them had had about 50 to 65 starts on PET-MAD, where later ones have 112."], "adsorption_energy_eV": {"reaction": "CH3NHCH2CH2N(CH3)CH3(g) → CH3NHCH2CH2N(CH3)CH3*", "rev-vdW-DF2": -1.77, "r²SCAN+rVV10": -2.05, "optB88-vdW": -1.79, "RPBE": -0.15, "range": "1.90 eV, 132% of their mean size (0.28 eV without RPBE)", "signs": "agree"}, "formation_energy_eV": {"reaction": "5 CH4(g) + 2 NH3(g) → CH3NHCH2CH2N(CH3)CH3* + 6 H2(g)", "rev-vdW-DF2": 3.22, "r²SCAN+rVV10": 3.56, "optB88-vdW": 3.17, "RPBE": 5.93, "range": "2.76 eV, 70% of their mean size (0.39 eV without RPBE)", "signs": "agree"}, "desorption": {"about": "Whole, by detailed balance with an ideal gas, assuming that every collision sticks with no barrier, on 15 sites a nm². It may react sooner. The adsorbate's atoms vibrate harmonically on a rigid slab, with imaginary modes and those under 50 cm⁻¹ raised to that, which understates the entropy of what is loosely bound.", "°C": [200, 300, 400], "rev-vdW-DF2_zero_point_change_on_adsorbing_eV": 0.11, "free_energy_of_adsorption_at_10_Pa_eV": {"rev-vdW-DF2": [-0.16, 0.15, 0.47], "r²SCAN+rVV10": [-0.44, -0.13, 0.19], "optB88-vdW": [-0.18, 0.13, 0.44]}, "log10_rate_constant_per_s": {"rev-vdW-DF2": [2.2, 5.2, 7.3], "r²SCAN+rVV10": [-0.8, 2.8, 5.2], "optB88-vdW": [2.0, 5.0, 7.1], "range": [3.0, 2.4, 2.1]}, "unbound_at_this_structure_or_too_weakly_bound_for_a_rate_in": ["RPBE"]}, "in_rev-vdW-DF2": {"bonded": "N to 1 Si (×2)", "bonds_to_the_slab_Å": {"N5–Si(s)": [2.06], "N13–Si(s)": [2.16]}, "own_bonds_Å": {"C1–N5": 1.48, "N5–C7": 1.49, "C7–C10": 1.53, "C10–N13": 1.5, "N13–C14": 1.48, "N13–C18": 1.48}, "bader_charge_e": -0.04, "bader_charges_e": {"C1": 0.28, "N5": -1.13, "C7": 0.28, "C10": 0.27, "N13": -1.05, "C14": 0.28, "C18": 0.27}, "work_function_eV": {"clean": 5.15, "with_it": 3.19}, "largest_move_of_a_slab_atom_Å": 0.08, "wavenumbers_cm-1": "75 85 88 130 154 180 187 211 233 243 260 302 310 375 407 426 470 520 759 823 865 957 983 1005 1020 1031 1069 1079 1129 1131 1164 1165 1218 1269 1301 1329 1367 1383 1396 1407 1409 1416 1419 1430 1435 1439 1442 1448 1460 2896 2910 2915 2920 2933 2937 2976 2996 3007 3007 3036 3036 3039 3236", "poses_and_their_eV_above_it_on_the_structures_mesh": [["N to 1 Si (×2)", 0.0], ["N to 1 Si (×2)", 0.04], ["N to 1 Si (×2)", 0.07]], "structure_Å": "C1 0.00 0.00 2.75; H2 0.14 0.27 3.81; H3 -0.57 -0.94 2.66; H4 0.98 -0.15 2.27; N5 -0.72 1.08 2.03; H6 -0.10 1.91 1.99; C7 -2.01 1.48 2.64; H8 -2.36 2.33 2.04; H9 -1.81 1.84 3.67; C10 -3.04 0.36 2.64; H11 -3.12 -0.09 3.65; H12 -2.74 -0.45 1.95; N13 -4.42 0.77 2.23; C14 -4.83 2.08 2.78; H15 -5.89 2.23 2.56; H16 -4.27 2.90 2.30; H17 -4.67 2.10 3.87; C18 -5.37 -0.26 2.70; H19 -6.37 -0.06 2.27; H20 -5.43 -0.23 3.80; H21 -5.04 -1.25 2.36; Si(s) -0.81 0.80 -0.01; Si(s) -4.55 0.81 0.07"}, "run_times": ["a search for a fragment's poses with the learned potential PET-MAD (129 atoms): 1,623 s on 16 vCPUs (Intel Xeon).", "relaxations with a learned potential, and not DFT (129 atoms): 26 s on one shared H100.", "rev-vdW-DF2 relaxation of a slab, 4 runs (108 to 129 atoms): 32 to 258 s each on 16 vCPUs (AMD EPYC, Intel Xeon).", "rev-vdW-DF2 single point on a slab, with a search for lower electronic states, 3 runs (108 to 129 atoms): 19 to 445 s each on 16 vCPUs (AMD EPYC, Intel Xeon).", "r²SCAN+rVV10 single point on a slab, with a search for lower electronic states, 2 runs (108 to 129 atoms): 115 to 156 s each on 16 vCPUs (AMD EPYC).", "optB88-vdW single point on a slab, with a search for lower electronic states, 2 runs (108 to 129 atoms): 45 to 118 s each on 16 vCPUs (AMD EPYC, Intel Xeon).", "RPBE single point on a slab, with a search for lower electronic states, 2 runs (108 to 129 atoms): 34 to 83 s each on 16 vCPUs (AMD EPYC, Intel Xeon).", "rev-vdW-DF2 force constants of an adsorbate by finite differences in the DFT code, 4 runs (129 atoms): 567 to 2,259 s each on 16 vCPUs (AMD EPYC, Intel Xeon)."]}